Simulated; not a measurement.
{"formula": "LaNiSi3", "space_group": "I4mm", "property": "orbital make-up of the electronic states", "method": {"name": "r²SCAN, with Löwdin's projections of the states", "program": "our DFT code", "known_error": "In our tests on 61 crystals, our DFT code and VASP agreed within 0.05 eV on a centre and 1 point on a share nine times in ten, but another choice of orbitals often changes a share by 10 to 60% of itself, and typically moves a centre by 0.1 eV, or by 0.3 for an early metal's d and 0.7 for a metal's p."}, "notes": ["Our DFT code projects the states on free atoms' orbitals, made orthogonal by Löwdin's method, and our own script averages over energy, so counts and shares are approximate.", "A shell's centre is the mean energy of the middle 80% of its filled states, over all its element's atoms, and its marks are the means around their 10% and 90% points. Its count includes its share of the bonds, so a formally empty shell has one too.", "Energies are from the Fermi level, and states are counted down to −12 eV, or −17 for La 5d and Si 3p. A shell may have gaps between its marks, so its centre is a mean and needn't be a level. Weight in a distant band can pull a mark far out, and the centre too.", "Densities of states are of both spins, and are converged to about 5%, except beside narrow peaks and in dips. Those at the Fermi level are averaged over about 0.1 eV, so beside a steep edge they take in its tail.", "The rest of the states lies in shells that aren't named, such as most elements' outer s, or in no orbital, as between the atoms. Most metals' empty p shells aren't projected on, so their neighbours' counts and shares take in part of that weight.", "The d shell of La is wide enough to take in part of the neighbours' states, so its weight in the filled states and at the Fermi level can be too high.", "The f shell of La is empty in the free atom, so its count is mixed in from other states, and its weight in the filled states and at the Fermi level depends much on the projection."], "caution": "The crystal's structure or ground state is in some doubt; see the notes after the results.", "structure": {"cell": {"a": 4.224, "c": 9.497}, "sites": [["La", "2a", 0, 0, 0], ["Ni", "2a", 0, 0, 0.3469], ["Si", "2a", 0, 0, 0.5934], ["Si", "4b", 0, 0.5, 0.2437]], "relaxed_in": "r²SCAN", "starting_structure": "a calculated one from the Open Quantum Materials Database"}, "values": {"filled_shells": {"La 5d": {"electrons_per_atom": 2.4, "centre_eV": -3.72, "lower_mark_eV": -8.9, "upper_mark_eV": -1.0}, "La 4f": {"electrons_per_atom": 0.3, "centre_eV": -2.01, "lower_mark_eV": -5.9, "upper_mark_eV": -0.3}, "Ni 3d": {"electrons_per_atom": 8.9, "centre_eV": -2.79, "lower_mark_eV": -4.2, "upper_mark_eV": -1.6}, "Si 3p": {"electrons_per_atom": 2.7, "centre_eV": -3.96, "lower_mark_eV": -8.6, "upper_mark_eV": -1.2}}, "states_at_the_fermi_level_per_eV_per_atom": 0.21, "mean_states_per_eV_per_atom_in_ranges_from_the_fermi_level": {"−1.5 to 0 eV": 0.33, "−0.3 to 0 eV": 0.27, "0 to 0.3 eV": 0.19, "0 to 1.5 eV": 0.44}, "shares_at_the_fermi_level_percent": {"Si 3p": 41, "La 5d": 17, "Ni 3d": 16, "La 4f": 7, "the rest": 18}, "states_at_the_fermi_level_per_eV_per_atom_of_its_element": {"La 5d": 0.18, "La 4f": 0.077, "Ni 3d": 0.17, "Si 3p": 0.14}}, "ground_state": {"method": "r²SCAN", "program": "our DFT code", "energy_above_hull_meV_per_atom": 1, "magnetic_order": "none"}, "notes_on_the_results": {"notes": ["Within 1.5 eV of the Fermi level the density of states, per eV and atom and averaged over about 0.1 eV, is highest (0.68) at +1.35 eV. Within 1.5 eV of the Fermi level it is lowest (0.18) at +0.15 eV.", "The remaining notes are on the crystal's structure and ground state.", "Learned potentials relaxed some other structures of this formula and put them higher, and DFT didn't calculate them, so one may still be lower."]}, "run_times": {"this_property": ["Our DFT code, r²SCAN single point with density of states (5 atoms, 9×9×9 k-mesh, 17×17×17 k-mesh for the density of states): 42 s on 4 vCPUs (AMD EPYC)."]}}